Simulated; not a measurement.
{"material": "amorphous C₄₉N₂₈Si₂₃ at 2.348 g/cm³", "nominal_atomic_percent": {"C": 49.0, "N": 28.0, "Si": 23.0}, "how_its_cells_were_made": "Learned potentials (NEPs) cooled 6 melts of about 100 atoms (starting temperature 3800 to 4900 K) at 8.9 to 170 K/ps, at the stated density. Of several coolings of each, the amorphous one of lowest energy was annealed by the learned potential PET-MAD. The amorphous ones were 5 from NEP89. VASP, in r²SCAN+rVV10 without spin, then relaxed each glass's atoms at 0 K. Springs hindered gas molecules from forming while it was hot. The density is an input. So fast a quench leaves far more dangling bonds than a real film has, and the composition may really crystallise or unmix.", "caution": "Some of these results are doubtful; see the notes after them.", "remarks": ["Some of these results are doubtful; see the notes after them."], "cell": "Number 4 of 5. One cell's values scatter about the glass's.", "atoms_in_the_cell": {"C": 49, "N": 28, "Si": 23}, "structure": {"method": "A learned potential's quench, last relaxed in r²SCAN+rVV10 by our DFT code.", "cubic_cell_side_angstrom": 10.478, "positions_angstrom": {"C": [[7.44, 8.2, 4.78], [9.83, 7.7, 4.8], [7.65, 5.05, 9.66], [8.24, 5.74, 5.14], [5.94, 9.04, 6.29], [2.69, 2.92, 8.89], [4.44, 4.94, 7.28], [7.83, 7.54, 0.97], [3.66, 6.51, 8.77], [4.43, 3.76, 6.45], [10.36, 9.85, 5.57], [5.37, 2.19, 9.9], [2.4, 6.1, 0.22], [6.72, 6.63, 0.98], [7.42, 3.74, 9.28], [9.36, 4.79, 4.97], [5.47, 3.39, 3.6], [2.49, 3.4, 1.01], [10.24, 9.05, 4.45], [6.66, 5.54, 0.08], [3.08, 3.11, 6.36], [8.58, 7.21, 4.96], [6.39, 7.72, 5.75], [6.94, 5.35, 5.53], [0.87, 0.2, 6.24], [5.12, 6.15, 7.09], [5.64, 6.75, 1.91], [6.08, 3.34, 9.83], [3.03, 4.58, 0.16], [8.79, 5.65, 9.01], [2.32, 2.71, 7.46], [0.82, 2.45, 7.48], [9.14, 6.95, 9.22], [2.2, 3.65, 2.32], [3.6, 5.15, 8.41], [0.24, 1.31, 6.81], [0.01, 9.37, 3.05], [7.32, 9.67, 5.61], [0.16, 5.15, 5.33], [2.86, 7.08, 9.81], [8.21, 8.26, 2.14], [4.44, 6.0, 1.66], [5.82, 7.69, 2.97], [5.63, 4.59, 0.07], [7.15, 8.2, 3.24], [9.6, 9.01, 2.05], [6.13, 6.44, 6.11], [4.44, 4.98, 0.69], [9.38, 3.38, 1.89]], "N": [[2.5, 3.24, 5.03], [6.87, 2.17, 5.63], [7.94, 1.11, 3.15], [5.67, 0.35, 1.43], [2.81, 0.89, 2.93], [3.26, 9.38, 8.03], [8.84, 9.34, 8.13], [0.93, 7.96, 7.13], [5.26, 0.35, 4.14], [8.39, 7.85, 10.15], [5.94, 9.6, 9.26], [3.31, 0.15, 10.34], [0.44, 1.63, 3.52], [9.62, 4.17, 1.08], [2.35, 6.45, 5.16], [0.86, 0.72, 0.86], [0.12, 3.33, 8.14], [3.07, 9.05, 5.28], [4.78, 8.01, 3.83], [9.3, 1.3, 6.62], [9.03, 3.42, 4.68], [2.22, 7.82, 2.72], [4.63, 7.12, 7.97], [0.68, 9.17, 9.64], [3.05, 4.16, 9.23], [8.33, 0.05, 0.21], [4.94, 2.64, 2.88], [2.1, 4.91, 2.89]], "Si": [[0.73, 6.84, 5.76], [4.72, 9.38, 4.91], [7.41, 0.3, 1.67], [10.16, 9.95, 0.43], [3.03, 7.71, 4.15], [2.38, 1.72, 0.07], [6.89, 0.76, 4.6], [8.83, 10.07, 6.6], [8.44, 2.74, 6.19], [9.34, 2.3, 3.39], [5.94, 3.67, 5.46], [10.27, 8.25, 8.44], [1.13, 0.35, 2.53], [8.97, 3.9, 8.17], [2.03, 2.33, 3.64], [4.53, 0.89, 2.69], [2.49, 9.12, 9.64], [2.14, 9.31, 6.71], [1.86, 4.87, 4.63], [5.08, 0.47, 10.21], [4.98, 8.89, 7.95], [7.72, 9.37, 9.47], [2.6, 6.39, 2.0]]}}, "density": {"method": "It's an input.", "g_per_cm3": 2.35}, "pressure": {"method": "The static pressure at that density, in r²SCAN+rVV10 by our DFT code.", "known_error": "It was within 1.5 GPa of VASP's in 19 films. It depends on the quench, and isn't a prediction of a deposited film's stress.", "gpa": -8.2}, "thermal_conductivity": {"method": "Calculated by the harmonic theory of Allen and Feldman, in r²SCAN+rVV10 without spin, by our plane-wave PAW DFT code. That relaxed the cell's atoms again at its volume, to 0.003 eV/Å, and found its force constants by perturbation theory, at 500 eV and the k-point (¼, ¼, ¼). They were interpolated to 4×4×4 wavevectors. The long-ranged forces of the Born charges are left out in this cell, where the filled and empty levels at that k-point, which may be a defect's, lie within 0.5 eV, and the levels there are smeared by 0.05 eV. A mode's diffusivity sums its couplings to the others by the heat flux, and we gave that sum's delta function a Gaussian's standard deviation of 2.1 meV, which is four spacings of the lower half of the modes. The modes have Bose–Einstein statistics, and the structure is frozen at every temperature. Anharmonicity, the long free paths of sound waves, any electrons' heat and a film's interfaces are left out.", "known_error": "It failed its check, and can read far too low. For 17 films of silicon nitride, silicon and carbon at room temperature, it gave a median 0.7 of the measured value, and 0.4 to 1.0 for eight in ten. It told them apart no better than one constant does. Hydrogenated silicon came out at a third of the measured value, and a bulk diamond-like carbon at under a tenth. Three carbon films read 0.8 to 1.5 at room temperature, and 0.4 to 0.9 at 100 K.", "cautions": ["Some of these results are doubtful; see the notes after them."], "at_300_k_w_per_m_k": 1.13, "along_x_y_and_z_at_300_k_w_per_m_k": [1.21, 1.08, 1.1], "by_temperature_w_per_m_k": {"100 K": 0.404, "150 K": 0.659, "200 K": 0.862, "250 K": 1.02, "300 K": 1.13, "400 K": 1.28, "500 K": 1.37, "600 K": 1.43}, "notes_on_the_results": {"cautions": ["In this cell, halving or doubling the Gaussian changes the value at 100 K by 14%."]}}, "notes_on_the_results": {"caution": ["Some or all of this glass's cells have partly unmixed, into domains about as wide as a cell. So the values can depend on the cell's size, and needn't be a uniform glass's."], "remarks": ["1 of the 6 melts ended with crystallites or stacked layers, and is left out."]}, "run_times": ["r²SCAN+rVV10 relaxation, perturbation theory and Allen–Feldman sums in our DFT code (100 atoms): 459 s on 16 vCPUs (AMD EPYC)."]}